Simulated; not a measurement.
{"formula": "BaSe", "space_group": "Fm-3m", "property": "point defect", "of": {"defect": "interstitial Li"}, "method": {"name": "HSE06 supercell at one k-point, with the atoms held where r²SCAN+rVV10 left them after a search in PBEsol, and corrected for its size", "program": "VASP 6.6.1, with our DFT code for the band gap and the permittivities, and pydefect 0.10.1 for the correction", "known_error": "This sort of defect wasn't checked systematically, but donors' levels deeper than 0.1 eV were 0.3 eV from measured ones on average, and anion vacancies' 0.5 eV."}, "notes": ["Charges from +1 to −1 were calculated, in a supercell of 54 atoms whose images lie 14.0 Å apart. There, at one mean-value k-point, away from Γ, VASP relaxed four defect structures with PBEsol, and then, with r²SCAN+rVV10, the best at each charge that the defect held. A relaxation stops, often at its first step in the second functional, once it is predicted to gain under 4 meV more in the first or 8 meV in the second, and that gain is counted. One that runs out of steps may have up to 50 meV left. The size correction (after Kumagai and Oba) uses a static permittivity of 11.9.", "Only its likeliest places were calculated, so a lower one may have been missed. Only the nearest neighbours are listed, so longer bonds may be left out.", "The remaining notes are on the crystal's structure and ground state.", "The gap in r²SCAN+rVV10 is typically 20 to 30% too narrow, by our tests."], "caution": "Some of these results are doubtful; see the notes after them.", "values": {"host_band_gap_eV": 2.81, "stable_charges": [1, 0], "transition_levels": [{"charges": "+1/0", "above_valence_band_eV": 2.77, "below_conduction_band_eV": 0.04, "kind": "shallow donor"}]}, "structure": {"cell": {"a": 6.609}, "sites": [["Ba", "4a", 0, 0, 0], ["Se", "4b", 0.5, 0.5, 0.5]], "relaxed_in": "r²SCAN+rVV10", "starting_structure": "a measured one from the Crystallography Open Database"}, "ground_state": {"method": "r²SCAN+rVV10", "program": "our DFT code", "energy_above_hull_meV_per_atom": 0, "magnetic_order": "none"}, "notes_on_the_results": {"notes": ["VASP then ran HSE06 on two of the defect's structures and on the perfect cell, with the atoms held. Those are the states that were stable in r²SCAN or might become so, and the hybrid hasn't tested any other charge. The valence-band top is the perfect cell's highest level, moved by r²SCAN's step from its k-point to the true top, and the gap of 2.8 eV is HSE06's by our DFT code.", "As the Fermi level rises through the gap, the defect's charge goes from +1 to 0. (+1/0) is shallow: no deeper state of its electron was found, and a hydrogen-like model with a calculated band mass of 0.4 free-electron masses binds it by roughly 0.038 eV. No negative state was found to be stable in the gap.", "Counting from the valence-band top, the study from r²SCAN+rVV10's energies, in the same gap, has (+1/0) shallow, about 0.038 eV from the conduction-band bottom by a hydrogen-like model.", "At a charge of +1, it has 4 Se at 2.66 Å and 4 Ba at 3.09 Å.", "In HSE06 some of the charge is in a band at a charge of 0, so that state is left out.", "These further numbers aren't settled. A state at a charge of 0 isn't counted, since some of the charge is in a band. If it is counted, then by HSE06's own states, at +1 and 0, (+1/0) lies 0.05 eV inside the conduction band. The energy of so spread an electron depends on the cell. At its one k-point, the perfect crystal's lowest empty level lies 0.29 eV above the conduction-band bottom, and the electron gains up to 0.07 eV by exchange with itself.", "A shallow level's depth isn't the hybrid's own, since the model takes its mass and permittivity from the study in r²SCAN. HSE06 often makes so wide a gap too narrow, by a few tenths of an eV or, in the widest, by over 2 eV, so levels may lie further from one edge or both than is given, and one just inside the true gap may be missed."]}, "run_times": {"this_property": ["Our DFT code, r²SCAN single point, 2 runs (2 atoms): 5 s (5×5×5 k-mesh) and 5 s (8×8×8 k-mesh) on 4 vCPUs (AMD EPYC).", "Our DFT code, r²SCAN single point with band energies, 4 runs (2 atoms): from 4 s (5×5×5 k-mesh, bands at 11 k-points) to 6 s (5×5×5 k-mesh, bands at 47 k-points) on 4 vCPUs (AMD EPYC), summing to 20 s.", "Our DFT code, HSE06 single point with band energies (2 atoms, 5×5×5 k-mesh, bands at 2 k-points): 10 s on 16 vCPUs (AMD EPYC).", "Our DFT code, r²SCAN DFPT Γ-point phonons, permittivity and Born charges with their ground state (2 atoms, 6×6×6 k-mesh, further k-points of its own for the field's response): 13 s on 4 vCPUs (AMD EPYC).", "pydefect, finite-size charge corrections, 5 runs: 2 to 3 s each on 4 vCPUs (AMD EPYC), summing to 12 s.", "Its runs, timed or not, include those on the perfect crystal, and the semilocal search for the defect's structures."]}}